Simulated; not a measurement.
{"formula": "Bi2O2Se", "space_group": "I4/mmm", "property": "core-level shift in X-ray photoemission", "of": {"line": "O 1s", "reference": "IrO₂, in space group 136"}, "method": {"name": "r²SCAN without spin–orbit coupling, with a core electron taken out of one atom in a supercell of 45 atoms, and the valence electrons relaxed (ΔSCF). Our own script subtracts the reference crystal's result", "program": "VASP 6.6.1, with our DFT code and pydefect 0.10.1 for a charged supercell's images", "known_error": "In our tests on 16 lines of oxides with a gap, 11 shifts were 0.4 to 1.5 eV above the measured ones, by 1.1 on average, and the others, which were Ti's and those of the narrow-gap Bi₂O₂Se, were up to 0.8 below them."}, "notes": ["The hole leaves the supercell charged. The screening part includes a correction of +0.20 eV for its periodic images, with the electrons' permittivity of 9.2 to 11.8 that our DFT code gives in r²SCAN.", "Counted from the valence band's top, as the known error's measurements of such crystals are too, a shift tells as much of that top as of the atom's charge. Counted from the Fermi level, as most spectra are, the line would lie higher by up to that top's real distance from the conduction band. The top is r²SCAN's, whose error differs between kinds of state, so a small shift between two crystals with unlike tops may be the functional's.", "A positive shift is a higher binding energy than the reference's. The initial-state part is from the level's depth in the ground state, and the screening part is positive where the hole is screened less well than in the reference. Satellites, vibrations and surfaces are left out.", "The level's depth is from the crystal's own cell, and the screening part from two runs of the supercell with the same settings, with the hole and without. There the hole's atom is a species of its own, and the others may have softer PAW files.", "The reference was calculated at its measured structure.", "The remaining notes are on the crystal's structure and ground state.", "Without spin–orbit coupling, the gap in r²SCAN of a compound of Pb, Bi or Po can be far wider than the real one, as it is in PbTe and Bi₂Te₃.", "With spin–orbit coupling a gap in r²SCAN is usually too narrow, so it needn't be nearer the real one than the gap without."], "values": {"binding_energy_from_the_valence_band_top_eV": 528.96, "binding_energy_shift_eV": -1.04, "initial_state_part_eV": -1.47, "screening_part_eV": 0.43, "counted_from": "the valence band's top", "reference_counted_from": "the Fermi level"}, "structure": {"cell": {"a": 3.893, "c": 12.287}, "sites": [["Bi", "4e", 0, 0, 0.3524], ["O", "4d", 0, 0.5, 0.25], ["Se", "2a", 0, 0, 0]], "relaxed_in": "r²SCAN", "starting_structure": "a calculated one from the Materials Project"}, "ground_state": {"method": "r²SCAN", "program": "our DFT code", "energy_above_hull_meV_per_atom": 0, "magnetic_order": "none"}, "run_times": {"this_property": ["Our DFT code, r²SCAN DFPT permittivity and Born charges with their ground state (5 atoms, 400 k-points, further k-points of its own for the field's response): 13 s on 16 vCPUs (AMD EPYC).", "pydefect, image-charge correction: 2 s on 4 vCPUs (AMD EPYC).", "Its runs, timed or not, include those on its reference."]}}